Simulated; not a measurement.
{"formula": "TiNiGa", "space_group": "P-62m", "property": "plasma frequency and Fermi velocity", "method": {"name": "r²SCAN", "program": "The DFT code and BoltzTraP2 26.3.1", "known_error": "In our tests on 28 metals, its plasma frequencies missed the measured ones by 13% in the median and were mostly too high, most of all in the magnets Fe and FeSn, at 1.7 and 2.6 times the measured."}, "notes": ["BoltzTraP2 interpolated the bands from 405 irreducible k-points. The sums over the Fermi surface are at 300 K, without spin–orbit coupling. The plasma frequency is Drude's, unscreened. All electrons are taken to have one mean free path λ, which isn't calculated. Correlations that make electrons heavier are left out.", "These are the figures of the magnetic order that is given, and can change much with that order."], "caution": "Some of these results are doubtful; see the notes after them.", "structure": {"cell": {"a": 6.755, "c": 3.102}, "sites": [["Ti", "3f", 0.3927, 0, 0], ["Ni", "1a", 0, 0, 0], ["Ni", "2d", "1/3", "2/3", 0.5], ["Ga", "3g", 0.727, 0, 0.5]], "relaxed_in": "r²SCAN", "starting_structure": "a measured one from the Crystallography Open Database"}, "values": {"plasma_frequency_eV": 2.25, "rms_fermi_velocity_1e5_m_per_s": 2.47, "resistivity_times_mean_free_path_1e-16_ohm_m2": 29.4, "lowest_plasma_frequency_eV": 0.54, "highest_plasma_frequency_eV": 3.81, "resistivity_times_mean_free_path_along_best_axis_1e-16_ohm_m2": 10.7, "resistivity_times_mean_free_path_along_worst_axis_1e-16_ohm_m2": 227}, "ground_state": {"method": "r²SCAN", "program": "dft", "energy_above_hull_meV_per_atom": 0, "magnetic_order": "antiferromagnetic", "kind_of_order_is_decided_in_this_method": false}, "notes_on_the_results": {"notes": ["The plasma frequency is 0.54 eV in the ab plane and 3.81 along c, with a root mean square of 2.25.", "The resistivity times λ is 227 × 10⁻¹⁶ Ω m² in the ab plane and 10.7 along c, with a harmonic mean of 29.4.", "Its free electrons move almost only along one direction. Such a metal often opens a gap by a Peierls distortion, which needs a larger cell or less symmetry than the relaxation allows.", "The remaining notes are on the crystal's structure and ground state.", "Learned potentials relaxed some other structures of this formula and put them higher, and DFT didn't calculate them, so one may still be lower.", "The magnetic order is undecided, since the lowest states are too close to rank with confidence. DFT often gives a metal weak moments that the real one lacks, so this one's may not be real.", "In its magnetic order, a distortion shifts atoms by up to 0.02 Å, which is averaged out in the structure that is given."]}, "run_times": {"this_property": ["r²SCAN single point with band energies, 5 runs (18 atoms, 512 k-points, spin-polarised): from 2.6 min to 6.6 min (both of those: bands at 320 k-points) on 16 vCPUs, summing to 23 min.", "BoltzTraP2, band interpolation and Boltzmann transport, 3 runs (18 atoms, 20 bands): from 4 s (160 irreducible k-points) to 5 s (405 irreducible k-points) on 4 vCPUs (Intel Xeon), summing to 14 s.", "Together these used 6.0 vCPU-hours."]}}